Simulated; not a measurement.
{"formula": "HoScO3", "space_group": "Pnma", "property": "Seebeck coefficient against doping and temperature", "of": {"carriers": "electrons"}, "method": {"name": "Boltzmann equation at a constant relaxation time, on r²SCAN's bands with spin–orbit coupling", "program": "VASP 6.6.1 and BoltzTraP2 26.3.1", "known_error": "In our only tests with gaps over 1 eV in r²SCAN, on three oxides and TiCoSb, whose gaps reach 2.2 eV, it fell short of all 14 measured coefficients, typically by a third."}, "notes": ["The bands are VASP's, with its own PAW files, since our DFT code can't give spin–orbit coupling with the PAW files that we made to hold 4f in the core. So their gap without the coupling can differ from the ground state's.", "BoltzTraP2 interpolated the bands from 109 k-points that symmetry leaves distinct, and misses further points near the edges by about 2 meV.", "Each mass is that of one parabolic band with as many electrons and the same conductivity or Seebeck coefficient.", "The values without an axis are for grains of all orientations side by side.", "While one sign of carrier conducts, the coefficient depends on how the relaxation time changes with energy, and not on its length. The second set of values has scattering in proportion to the density of states, which in doped crystals missed measurements by more, nearly always falling short, and sometimes had the wrong sign.", "Doping only moves the Fermi level in the static crystal's bands, which is crude at 10²¹ per cm³. Phonon drag and polarons are left out, and whether the crystal can be so doped or so heated isn't calculated.", "The remaining notes are on the crystal's structure and ground state.", "Ho is calculated as trivalent, with its 4f electrons held in the core, so their moment and levels are left out. Its PAW file is pslibrary's, regenerated with an added f projector that was set by agreement with VASP.", "The gap in r²SCAN is usually too narrow, but the 4f levels that are left out, above all Pr's and Tb's, can really lie inside a wide gap, and make the real one narrower still."], "caution": "Some of these results are doubtful; see the notes after them.", "structure": {"cell": {"a": 5.691, "b": 7.894, "c": 5.388}, "sites": [["Ho", "4c", 0.064, 0.25, 0.4789], ["Sc", "4a", 0, 0, 0], ["O", "4c", 0.4416, 0.25, 0.6327], ["O", "8d", 0.1933, 0.5694, 0.6903]], "relaxed_in": "r²SCAN", "starting_structure": "a measured one from the Crystallography Open Database"}, "values": {"net_doping_per_cm3": [1e+18, 1e+19, 1e+20, 1e+21], "seebeck_coefficient_microvolt_per_K": {"300 K": [-703, -506, -315, -163], "600 K": [-825, -627, -429, -240], "900 K": [-867, -669, -471, -274]}, "seebeck_coefficient_with_scattering_by_density_of_states_microvolt_per_K": {"300 K": [-600, -402, -210, -63], "600 K": [-729, -531, -335, -158], "900 K": [-806, -607, -410, -222]}, "seebeck_coefficient_by_axis_microvolt_per_K": {"a": {"300 K": [-688, -491, -303, -171], "600 K": [-838, -640, -443, -256], "900 K": [-882, -684, -486, -290]}, "b": {"300 K": [-689, -491, -298, -142], "600 K": [-792, -594, -396, -205], "900 K": [-829, -631, -432, -235]}, "c": {"300 K": [-763, -565, -369, -190], "600 K": [-859, -660, -462, -267], "900 K": [-893, -695, -496, -298]}}, "conductivity_over_relaxation_time_1e18_per_ohm_m_s": {"300 K": [0.0095, 0.095, 0.93, 8.3], "600 K": [0.0072, 0.072, 0.72, 6.8], "900 K": [0.0059, 0.059, 0.59, 5.7]}, "conductivity_over_relaxation_time_by_axis_1e18_per_ohm_m_s": {"a": {"300 K": [0.0085, 0.085, 0.81, 6.8], "600 K": [0.0065, 0.065, 0.64, 6.2], "900 K": [0.0057, 0.057, 0.56, 5.5]}, "b": {"300 K": [0.014, 0.14, 1.4, 12], "600 K": [0.009, 0.09, 0.89, 8.0], "900 K": [0.0062, 0.062, 0.61, 5.7]}, "c": {"300 K": [0.0056, 0.057, 0.59, 6.7], "600 K": [0.0062, 0.062, 0.62, 6.2], "900 K": [0.0058, 0.058, 0.58, 5.7]}}, "fermi_level_above_the_conduction_band_bottom_eV": {"300 K": [-0.14, -0.08, -0.02, 0.06], "600 K": [-0.36, -0.24, -0.12, 0.01], "900 K": [-0.6, -0.42, -0.24, -0.06]}, "conductivity_mass_in_electron_masses": {"300 K": [3.0, 3.0, 3.0, 3.4], "600 K": [3.9, 3.9, 3.9, 4.1], "900 K": [4.8, 4.8, 4.8, 5.0]}, "seebeck_mass_in_electron_masses": {"300 K": [5.1, 5.1, 5.3, 6.9], "600 K": [6.5, 6.5, 6.5, 6.7], "900 K": [6.0, 6.0, 6.0, 5.9]}, "highest_power_factor_over_relaxation_time_1e10_W_per_m_K2_s": {"300 K": 22, "600 K": 39, "900 K": 43}, "doping_at_that_power_factor_per_cm3": {"300 K": 1e+21, "600 K": 1e+21, "900 K": 1e+21}, "seebeck_coefficient_at_that_power_factor_microvolt_per_K": {"300 K": -163, "600 K": -240, "900 K": -274}, "gap_of_these_bands_eV": 5.11}, "ground_state": {"method": "r²SCAN", "program": "our DFT code", "energy_above_hull_meV_per_atom": 21, "magnetic_order_without_4f_moments": "none"}, "notes_on_the_results": {"notes": ["The bands have a gap of 5.11 eV, against a gap of 5.12 eV without spin–orbit coupling. The 4f electrons of Ho are held in the core. That leaves out their moments, which would scatter the carriers, and their levels, which may lie in the gap and trap them.", "Within 0.3 eV of their bottom, the conduction bands have minima at Γ (one valley), at the zone-boundary point k = (0.5, 0, 0.5) (one valley, shared by 2 bands, 0.06 eV higher), at Γ (one valley, 0.10 eV higher), at Γ (one valley, 0.13 eV higher) and further off at other points. Here k is in the reciprocal axes of the conventional cell. Valleys with a barrier of under 15 meV between them count as one.", "The highest power factor is sought among the dopings of 10¹⁷ to 10²¹ per cm³ that give the coefficient the carriers' own sign, and leave the Fermi level within 0.5 eV of the gap. At 300, 600 and 900 K it is still rising at one of those limits.", "The remaining notes are on the crystal's structure and ground state.", "Only estimates put some other structures of this formula higher, so one may still be lower. They rest on stored DFT results in VASP's r²SCAN, shifted by a fit to the scale of our DFT code's r²SCAN. Only the shift depends on structures that a learned potential relaxed."]}, "run_times": {"this_property": ["VASP, r²SCAN single point, 2 runs (20 atoms): 4.2 min (24 k-points, light settings) and 7.8 min (90 k-points) on 4 vCPUs (AMD EPYC).", "VASP, r²SCAN single point with band energies (20 atoms, 36 k-points, bands at 74 k-points): 5.0 min on 16 vCPUs (AMD EPYC).", "VASP, r²SCAN+SOC single point with band energies, 3 runs (20 atoms, 36 k-points): from 11 min (bands at 4 k-points) to 54 min (bands at 87 k-points) on 16 vCPUs, summing to 85 min.", "BoltzTraP2, band interpolation and Boltzmann transport (20 atoms, 52 bands, 109 irreducible k-points): 10 s on 4 vCPUs (AMD EPYC).", "BoltzTraP2, band interpolation and search for valleys (20 atoms, 52 bands, 109 irreducible k-points): 2 s on 4 vCPUs (AMD EPYC).", "Together these used 25 vCPU-hours."]}}